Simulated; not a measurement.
{"formula": "Rb3CaNp2O9", "space_group": "P3m1", "property": "orbital make-up of the electronic states", "method": {"name": "r²SCAN+U (U = 1 eV on Np), with Löwdin's projections of the states", "program": "dft", "known_error": "We haven't tested it with a U on an f shell, and without a U another choice of orbitals often changes a share by 10 to 60% of itself, and typically moves a centre by 0.1 eV, or by 0.3 for an early metal's d and 0.7 for a metal's p."}, "notes": ["The DFT code projects the states on free atoms' orbitals, made orthogonal by Löwdin's method, and our own script averages over energy, so counts and shares are approximate.", "A shell's centre is the mean energy of the middle 80% of its filled states, over all its element's atoms, and its marks are the means around their 10% and 90% points. Its count includes its share of the bonds, so a formally empty shell has one too.", "What a shell has below the lowest energy that is counted, as in the 2s bands of N, O and F, is left out, so its count can be short.", "Energies are from the valence-band top, and states are counted down to −12 eV, or −17 for Rb 4p. A shell may have gaps between its marks, so its centre is a mean and needn't be a level. Weight in a distant band can pull a mark far out, and the centre too.", "The U lowers the filled states of the shell that it acts on and raises the empty ones, so these figures depend on its size.", "In reality the 5f states of Np are much changed by spin–orbit coupling and by correlation, which are left out, so their figures are only a rough guide.", "The shares of the highest filled and the lowest empty state are means over any states that are degenerate with them. Those within 0.3 eV can differ, since a flatter band nearby can outweigh that state.", "The rest of the states lies in shells that aren't named, such as most elements' outer s, or in no orbital, as between the atoms. Most metals' empty p shells aren't projected on, so their neighbours' counts and shares take in part of that weight.", "The empty d shell of Ca is projected on for the shares, and not for the counts.", "The d shells of Ca and Np are wide enough to take in part of the neighbours' states, so their weight in the filled states can be too high.", "These states are calculated without spin–orbit coupling, which would split Rb 4p.", "The remaining notes are on the crystal's structure and ground state.", "The ground state's moments on neptunium are the spins alone, without the orbital moments that spin–orbit coupling brings. The real moments on neptunium, and their order, may be quite different, or they may vanish.", "With spin–orbit coupling a gap in r²SCAN+U is usually too narrow, so it needn't be nearer the real one than the gap without.", "r²SCAN+U can choose the wrong magnetic order, or give one to a crystal that really has none.", "With a U, an order of the f orbitals can distort a crystal far more than it really does."], "caution": "The crystal's structure or ground state is in some doubt; see the notes after the results.", "structure": {"cell": {"a": 6.103, "c": 7.493}, "sites": [["Rb", "1a", 0, 0, 0], ["Rb", "1b", "1/3", "2/3", 0.3392], ["Rb", "1c", "2/3", "1/3", 0.6549], ["Ca", "1a", 0, 0, 0.4944], ["Np", "1b", "1/3", "2/3", 0.8351], ["Np", "1c", "2/3", "1/3", 0.1637], ["O", "3d", 0.1812, 0.8188, 0.6851], ["O", "3d", 0.4958, 0.5042, 0.9941], ["O", "3d", 0.8206, 0.1794, 0.3128]], "relaxed_in": "r²SCAN+U (U = 1 eV on Np)", "starting_structure": "a calculated one from the Alexandria database"}, "values": {"filled_shells": {"Rb 4p": {"electrons_per_atom": 5.9, "centre_eV": -8.74, "lower_mark_eV": -8.9, "upper_mark_eV": -8.4}, "Np 6d": {"electrons_per_atom": 1.7, "centre_eV": -2.98, "lower_mark_eV": -5.1, "upper_mark_eV": -2.0}, "Np 5f": {"electrons_per_atom": 3.5, "centre_eV": -1.71, "lower_mark_eV": -2.7, "upper_mark_eV": -0.3}, "O 2p": {"electrons_per_atom": 4.7, "centre_eV": -1.81, "lower_mark_eV": -3.4, "upper_mark_eV": -0.3}}, "shares_within_0.3_eV_of_the_valence_band_top_percent": {"O 2p": 70, "Np 5f": 24, "Ca 3d": 1, "the rest": 5}, "shares_within_0.3_eV_of_the_conduction_band_bottom_percent": {"Np 5f": 100}, "shares_of_the_highest_filled_state_percent": {"O 2p": 88, "Np 5f": 6, "the rest": 5}, "shares_of_the_lowest_empty_state_percent": {"Np 5f": 100}, "other_spins_edge_below_the_valence_band_top_eV": 0.0, "other_spins_edge_above_the_conduction_band_bottom_eV": 0.06, "top_and_bottom_have_opposite_spins": true}, "ground_state": {"method": "r²SCAN+U", "program": "dft", "energy_above_hull_meV_per_atom": 58, "magnetic_order": "ferromagnetic", "kind_of_order_is_decided_in_this_method": false}, "notes_on_the_results": {"notes": ["The highest energy at which Rb 4p holds most of the states is −8.53 eV, and the next band begins 4.45 eV above that.", "The remaining notes are on the crystal's structure and ground state.", "The crystal's structure is within 0.1 Å of space group P-3m1.", "The crystal's relaxation began in space group P-3m1 with 15 atoms in the primitive cell, and didn't keep that symmetry.", "The magnetic order is undecided, since the lowest states are too close to rank with confidence.", "The electrons with a U may settle in several states, and this is the lowest that a search found in this cell."]}, "run_times": {"this_property": ["r²SCAN+U single point with density of states, 2 runs (15 atoms, 100 k-points, 968-point k-mesh for the density of states, spin-polarised): 1.8 min each on 16 vCPUs (Intel Xeon).", "Of these, the runs added for the analysis of the shells (methods run: r²SCAN+U) used 28 vCPU-minutes.", "Of these, the runs added for the analysis of the band edges (methods run: r²SCAN+U) used 28 vCPU-minutes.", "A calculation may also rest on runs that weren't added for it."]}}